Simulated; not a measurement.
{"material": "amorphous Nb₀.₈Ho₀.₂O₂.₃ on GaN", "family": "amorphous insulators on GaN and silicon carbide", "design": {"channel": "GaN", "host": "Nb", "guest": "Ho", "share": 0.2, "nitrogen": 0}, "what": "one periodic stack of amorphous Nb₀.₈Ho₀.₂O₂.₃ and GaN(0001), with two interfaces", "formula": "Ga120Ho6Nb24H18N120O78", "method": "Quenched from the melt with the learned potential PET-MAD, and partly relaxed in r²SCAN (our DFT code) with the channel's inner planes held. The barriers use this stack's line-up, HSE06 edges for the channel, and dielectric-dependent PBE0 edges for the vibrating glass. The channel is two mirrored halves, whose backs are capped with hydrogen and face each other across a gap.", "check_against_measurements": {"summary": "Barriers for holes were compared with 18 photoemission values from three groups, mostly of simple oxides on GaN. A change of insulator within one group's values was 0.63 eV off, against 1.03 eV for predicting no change, but among the metal oxides alone it was hardly better than predicting no change. Barriers for electrons failed the same check (1.6 eV off, no better than no change), and oxynitrides, the interface's own dipole and the other properties are unchecked.", "properties": {"barrier for holes": {"bar": "missed, with an error in a change of 0.63 eV, where 0.5 was allowed and predicting no change gives 1.03", "least_change_taken_as_resolved": "0.65 eV"}}, "failed": {"barrier for electrons": "an error in a change of 1.63 eV, against a bar of 0.50 and 1.60 for predicting no change"}}, "known_limit": "Against 12 measured cases on GaN and SiC, ten of this method's conduction edges were within about 0.8 eV, as often high as low. MgO's was about 3 eV too low, and that of an oxide of Al and Ti 1.5 eV too high. So a change in the barrier for electrons between insulators was no better than predicting none. Where our DFT code holds a lanthanide's 4f shell in the core, it uses pslibrary's PAW files with an added f projector. That projector was set by agreement with VASP, so a repeat in VASP isn't wholly independent.", "caveats": ["The learned potential treated Ho as Y. DFT has Ho with its 4f shell in the core, so the edges leave out any 4f levels.", "By our own rule, a cell is partly crystallised if its cations' strongest Bragg peak is over half a perfect crystal's. Glassy ones have 0.15 to 0.4 of it, and some lie between.", "The hybrid's gaps of these glasses can miss those of real films by about 2 eV either way. Silica's is 9.9 eV against a measured 8.9 (Afanas'ev and Stesmans, 2000), and MgO's barriers on GaN are 2.3 eV for holes and 0.1 for electrons, against a measured 1.2 and 2.8 (Supardan and colleagues, 2019)."], "quench_ps": 13.8, "partly_crystallised": false, "strongest_bragg_peak_of_the_cations": 0.245, "barriers_ev": {"electrons": 1.182, "holes": 0.974}, "r2scan_gap_at_one_k_point_ev": 2.344, "largest_force_left_ev_angstrom": 0.154, "structure_from_learned_potential": {"lattice_angstrom": [[9.567, 5.524, 0.0], [-9.567, 5.524, 0.0], [0.0, 0.0, 48.206]], "sites_fractional": [["Ga", 0.0012, 0.504, 0.5827], ["Ga", 0.1683, 0.8367, 0.5808], ["Ga", 0.0047, 0.0068, 0.5828], ["Ga", 0.1681, 0.3349, 0.5804], ["Ga", 0.3316, 0.6667, 0.5815], ["Ga", 0.3337, 0.1691, 0.5814], ["Ga", 0.5038, 0.5065, 0.5816], ["Ga", 0.6672, 0.8363, 0.5823], ["Ga", 0.5017, 0.0061, 0.5819], ["Ga", 0.666, 0.3364, 0.5807], ["Ga", 0.8351, 0.6702, 0.582], ["Ga", 0.8331, 0.1704, 0.5831], ["N", 0.1654, 0.6682, 0.5687], ["N", 0.3343, 0.0025, 0.5678], ["N", 0.1668, 0.1688, 0.5681], ["N", 0.3347, 0.5018, 0.5679], ["N", 0.4995, 0.8359, 0.5699], ["N", 0.5001, 0.3374, 0.5691], ["N", 0.6692, 0.671, 0.5684], ["N", 0.8362, 0.0057, 0.5698], ["N", 0.6684, 0.17, 0.5685], ["N", 0.8354, 0.5041, 0.5688], ["N", 0.0023, 0.839, 0.5691], ["N", 0.001, 0.3368, 0.5696], ["Ga", 0.1662, 0.6665, 0.5281], ["Ga", 0.3336, 0.0003, 0.5279], ["Ga", 0.1664, 0.1663, 0.5279], ["Ga", 0.3337, 0.5002, 0.5278], ["Ga", 0.5001, 0.8338, 0.5286], ["Ga", 0.4998, 0.3339, 0.5282], ["Ga", 0.6671, 0.6673, 0.5281], ["Ga", 0.8341, 0.0011, 0.5287], ["Ga", 0.667, 0.1668, 0.5281], ["Ga", 0.834, 0.5009, 0.5282], ["Ga", 0.0003, 0.8343, 0.5283], ["Ga", 0.9998, 0.3337, 0.5285], ["N", 0.0, 0.5, 0.5149], ["N", 0.1667, 0.8333, 0.5149], ["N", 0.0, 0.0, 0.5149], ["N", 0.1667, 0.3333, 0.5149], ["N", 0.3333, 0.6667, 0.5149], ["N", 0.3333, 0.1667, 0.5149], ["N", 0.5, 0.5, 0.5149], ["N", 0.6667, 0.8333, 0.5149], ["N", 0.5, 0.0, 0.5149], ["N", 0.6667, 0.3333, 0.5149], ["N", 0.8333, 0.6667, 0.5149], ["N", 0.8333, 0.1667, 0.5149], ["Ga", 0.0, 0.5, 0.4743], ["Ga", 0.1667, 0.8333, 0.4743], ["Ga", 0.0, 0.0, 0.4743], ["Ga", 0.1667, 0.3333, 0.4743], ["Ga", 0.3333, 0.6667, 0.4743], ["Ga", 0.3333, 0.1667, 0.4743], ["Ga", 0.5, 0.5, 0.4743], ["Ga", 0.6667, 0.8333, 0.4743], ["Ga", 0.5, 0.0, 0.4743], ["Ga", 0.6667, 0.3333, 0.4743], ["Ga", 0.8333, 0.6667, 0.4743], ["Ga", 0.8333, 0.1667, 0.4743], ["N", 0.1667, 0.6667, 0.461], ["N", 0.3333, 1.0, 0.461], ["N", 0.1667, 0.1667, 0.461], ["N", 0.3333, 0.5, 0.461], ["N", 0.5, 0.8333, 0.461], ["N", 0.5, 0.3333, 0.461], ["N", 0.6667, 0.6667, 0.461], ["N", 0.8333, 1.0, 0.461], ["N", 0.6667, 0.1667, 0.461], ["N", 0.8333, 0.5, 0.461], ["N", 0.0, 0.8333, 0.461], ["N", 1.0, 0.3333, 0.461], ["Ga", 0.1667, 0.6667, 0.4204], ["Ga", 0.3333, 1.0, 0.4204], ["Ga", 0.1667, 0.1667, 0.4204], ["Ga", 0.3333, 0.5, 0.4204], ["Ga", 0.5, 0.8333, 0.4204], ["Ga", 0.5, 0.3333, 0.4204], ["Ga", 0.6667, 0.6667, 0.4204], ["Ga", 0.8333, 1.0, 0.4204], ["Ga", 0.6667, 0.1667, 0.4204], ["Ga", 0.8333, 0.5, 0.4204], ["Ga", 0.0, 0.8333, 0.4204], ["Ga", 1.0, 0.3333, 0.4204], ["N", 0.0, 0.5, 0.4071], ["N", 0.1667, 0.8333, 0.4071], ["N", 0.0, 0.0, 0.4071], ["N", 0.1667, 0.3333, 0.4071], ["N", 0.3333, 0.6667, 0.4071], ["N", 0.3333, 0.1667, 0.4071], ["N", 0.5, 0.5, 0.4071], ["N", 0.6667, 0.8333, 0.4071], ["N", 0.5, 0.0, 0.4071], ["N", 0.6667, 0.3333, 0.4071], ["N", 0.8333, 0.6667, 0.4071], ["N", 0.8333, 0.1667, 0.4071], ["Ga", 0.0, 0.5, 0.3665], ["Ga", 0.1667, 0.8333, 0.3665], ["Ga", 0.0, 0.0, 0.3665], ["Ga", 0.1667, 0.3333, 0.3665], ["Ga", 0.3333, 0.6667, 0.3665], ["Ga", 0.3333, 0.1667, 0.3665], ["Ga", 0.5, 0.5, 0.3665], ["Ga", 0.6667, 0.8333, 0.3665], ["Ga", 0.5, 0.0, 0.3665], ["Ga", 0.6667, 0.3333, 0.3665], ["Ga", 0.8333, 0.6667, 0.3665], ["Ga", 0.8333, 0.1667, 0.3665], ["N", 0.1667, 0.6667, 0.3533], ["N", 0.3333, 1.0, 0.3533], ["N", 0.1667, 0.1667, 0.3533], ["N", 0.3333, 0.5, 0.3533], ["N", 0.5, 0.8333, 0.3533], ["N", 0.5, 0.3333, 0.3533], ["N", 0.6667, 0.6667, 0.3533], ["N", 0.8333, 1.0, 0.3533], ["N", 0.6667, 0.1667, 0.3533], ["N", 0.8333, 0.5, 0.3533], ["N", 0.0, 0.8333, 0.3533], ["N", 1.0, 0.3333, 0.3533], ["H", 0.3333, 1.0, 0.3321], ["H", 0.1667, 0.1667, 0.3321], ["H", 0.3333, 0.5, 0.3321], ["H", 0.5, 0.8333, 0.3321], ["H", 0.6667, 0.6667, 0.3321], ["H", 0.6667, 0.1667, 0.3321], ["H", 0.8333, 0.5, 0.3321], ["H", 0.0, 0.8333, 0.3321], ["H", 1.0, 0.3333, 0.3321], ["Ga", 0.9995, 0.5015, 0.9998], ["Ga", 0.1697, 0.8367, 0.9994], ["Ga", 0.0019, 0.0107, 0.9997], ["Ga", 0.1687, 0.3404, 0.9986], ["Ga", 0.337, 0.6727, 0.0015], ["Ga", 0.3337, 0.1658, 0.9977], ["Ga", 0.5003, 0.4993, 0.0022], ["Ga", 0.6698, 0.8358, 0.0], ["Ga", 0.502, 0.0057, 0.9996], ["Ga", 0.6675, 0.3349, 0.0024], ["Ga", 0.8381, 0.6691, 0.0002], ["Ga", 0.8322, 0.1683, 0.0016], ["N", 0.1669, 0.6687, 0.0128], ["N", 0.3341, 0.002, 0.0134], ["N", 0.1719, 0.1753, 0.0122], ["N", 0.3333, 0.5033, 0.0139], ["N", 0.5047, 0.8394, 0.013], ["N", 0.4978, 0.3309, 0.0134], ["N", 0.6698, 0.6683, 0.0127], ["N", 0.8333, 0.0018, 0.0142], ["N", 0.667, 0.1678, 0.0147], ["N", 0.8354, 0.5024, 0.0141], ["N", 0.0037, 0.8416, 0.0119], ["N", 0.0016, 0.3356, 0.0127], ["Ga", 0.1665, 0.6671, 0.0537], ["Ga", 0.3337, 0.0007, 0.0535], ["Ga", 0.1681, 0.1683, 0.0531], ["Ga", 0.3325, 0.4998, 0.0541], ["Ga", 0.5013, 0.835, 0.0537], ["Ga", 0.4988, 0.3318, 0.0539], ["Ga", 0.6676, 0.6673, 0.0538], ["Ga", 0.8335, 0.0001, 0.0542], ["Ga", 0.6664, 0.1661, 0.0545], ["Ga", 0.8339, 0.5003, 0.0542], ["Ga", 0.0011, 0.8351, 0.0532], ["Ga", 0.0007, 0.3337, 0.0536], ["N", 0.0, 0.5, 0.0672], ["N", 0.1667, 0.8333, 0.0672], ["N", 0.0, 0.0, 0.0672], ["N", 0.1667, 0.3333, 0.0672], ["N", 0.3333, 0.6667, 0.0672], ["N", 0.3333, 0.1667, 0.0672], ["N", 0.5, 0.5, 0.0672], ["N", 0.6667, 0.8333, 0.0672], ["N", 0.5, 0.0, 0.0672], ["N", 0.6667, 0.3333, 0.0672], ["N", 0.8333, 0.6667, 0.0672], ["N", 0.8333, 0.1667, 0.0672], ["Ga", 0.0, 0.5, 0.1078], ["Ga", 0.1667, 0.8333, 0.1078], ["Ga", 0.0, 0.0, 0.1078], ["Ga", 0.1667, 0.3333, 0.1078], ["Ga", 0.3333, 0.6667, 0.1078], ["Ga", 0.3333, 0.1667, 0.1078], ["Ga", 0.5, 0.5, 0.1078], ["Ga", 0.6667, 0.8333, 0.1078], ["Ga", 0.5, 0.0, 0.1078], ["Ga", 0.6667, 0.3333, 0.1078], ["Ga", 0.8333, 0.6667, 0.1078], ["Ga", 0.8333, 0.1667, 0.1078], ["N", 0.1667, 0.6667, 0.121], ["N", 0.3333, 1.0, 0.121], ["N", 0.1667, 0.1667, 0.121], ["N", 0.3333, 0.5, 0.121], ["N", 0.5, 0.8333, 0.121], ["N", 0.5, 0.3333, 0.121], ["N", 0.6667, 0.6667, 0.121], ["N", 0.8333, 1.0, 0.121], ["N", 0.6667, 0.1667, 0.121], ["N", 0.8333, 0.5, 0.121], ["N", 0.0, 0.8333, 0.121], ["N", 1.0, 0.3333, 0.121], ["Ga", 0.1667, 0.6667, 0.1616], ["Ga", 0.3333, 1.0, 0.1616], ["Ga", 0.1667, 0.1667, 0.1616], ["Ga", 0.3333, 0.5, 0.1616], ["Ga", 0.5, 0.8333, 0.1616], ["Ga", 0.5, 0.3333, 0.1616], ["Ga", 0.6667, 0.6667, 0.1616], ["Ga", 0.8333, 1.0, 0.1616], ["Ga", 0.6667, 0.1667, 0.1616], ["Ga", 0.8333, 0.5, 0.1616], ["Ga", 0.0, 0.8333, 0.1616], ["Ga", 1.0, 0.3333, 0.1616], ["N", 0.0, 0.5, 0.1749], ["N", 0.1667, 0.8333, 0.1749], ["N", 0.0, 0.0, 0.1749], ["N", 0.1667, 0.3333, 0.1749], ["N", 0.3333, 0.6667, 0.1749], ["N", 0.3333, 0.1667, 0.1749], ["N", 0.5, 0.5, 0.1749], ["N", 0.6667, 0.8333, 0.1749], ["N", 0.5, 0.0, 0.1749], ["N", 0.6667, 0.3333, 0.1749], ["N", 0.8333, 0.6667, 0.1749], ["N", 0.8333, 0.1667, 0.1749], ["Ga", 0.0, 0.5, 0.2155], ["Ga", 0.1667, 0.8333, 0.2155], ["Ga", 0.0, 0.0, 0.2155], ["Ga", 0.1667, 0.3333, 0.2155], ["Ga", 0.3333, 0.6667, 0.2155], ["Ga", 0.3333, 0.1667, 0.2155], ["Ga", 0.5, 0.5, 0.2155], ["Ga", 0.6667, 0.8333, 0.2155], ["Ga", 0.5, 0.0, 0.2155], ["Ga", 0.6667, 0.3333, 0.2155], ["Ga", 0.8333, 0.6667, 0.2155], ["Ga", 0.8333, 0.1667, 0.2155], ["N", 0.1667, 0.6667, 0.2288], ["N", 0.3333, 1.0, 0.2288], ["N", 0.1667, 0.1667, 0.2288], ["N", 0.3333, 0.5, 0.2288], ["N", 0.5, 0.8333, 0.2288], ["N", 0.5, 0.3333, 0.2288], ["N", 0.6667, 0.6667, 0.2288], ["N", 0.8333, 1.0, 0.2288], ["N", 0.6667, 0.1667, 0.2288], ["N", 0.8333, 0.5, 0.2288], ["N", 0.0, 0.8333, 0.2288], ["N", 1.0, 0.3333, 0.2288], ["H", 0.3333, 1.0, 0.2499], ["H", 0.1667, 0.1667, 0.2499], ["H", 0.3333, 0.5, 0.2499], ["H", 0.5, 0.8333, 0.2499], ["H", 0.6667, 0.6667, 0.2499], ["H", 0.6667, 0.1667, 0.2499], ["H", 0.8333, 0.5, 0.2499], ["H", 0.0, 0.8333, 0.2499], ["H", 1.0, 0.3333, 0.2499], ["O", 0.8588, 0.7233, 0.7948], ["O", 0.3395, 0.2867, 0.8409], ["Nb", 0.8352, 0.8401, 0.6376], ["O", 0.0462, 0.8046, 0.8526], ["Nb", 0.9185, 0.4448, 0.7084], ["O", 0.8373, 0.4631, 0.7402], ["O", 0.6944, 0.0429, 0.919], ["O", 0.9422, 0.5631, 0.8191], ["O", 0.2404, 0.5167, 0.9134], ["O", 0.8458, 0.2837, 0.826], ["O", 0.9951, 0.0662, 0.9634], ["Nb", 0.1596, 0.6156, 0.7637], ["O", 0.2374, 0.8901, 0.8054], ["O", 0.3688, 0.8742, 0.9101], ["Nb", 0.6318, 0.1981, 0.8315], ["O", 0.8086, 0.8033, 0.8702], ["O", 0.1352, 0.5535, 0.7268], ["O", 0.8289, 0.2001, 0.6214], ["O", 0.3083, 0.1455, 0.6188], ["Nb", 0.0307, 0.7939, 0.8109], ["O", 0.5034, 0.0339, 0.9616], ["O", 0.6442, 0.3492, 0.8136], ["Nb", 0.0218, 0.453, 0.8247], ["O", 0.492, 0.0348, 0.6194], ["O", 0.8122, 0.8128, 0.6727], ["O", 0.0089, 0.015, 0.6232], ["Nb", 0.1716, 0.1631, 0.65], ["O", 0.3366, 0.7432, 0.7767], ["O", 0.9247, 0.9765, 0.9129], ["Nb", 0.0524, 0.4161, 0.9296], ["O", 0.2306, 0.0503, 0.6665], ["Ho", 0.1809, 0.3784, 0.703], ["Nb", 0.9858, 0.8791, 0.8812], ["Nb", 0.3344, 0.4866, 0.6384], ["O", 0.5309, 0.0436, 0.8101], ["O", 0.2027, 0.8405, 0.9613], ["Nb", 0.3215, 0.9761, 0.9367], ["O", 0.086, 0.4561, 0.7863], ["Nb", 0.8199, 0.0048, 0.9399], ["O", 0.0561, 0.4375, 0.8628], ["Nb", 0.6682, 0.8335, 0.8451], ["O", 0.811, 0.1589, 0.9631], ["Nb", 0.6749, 0.1984, 0.9388], ["O", 0.372, 0.6789, 0.9634], ["O", 0.0525, 0.9736, 0.8117], ["Ho", 0.1706, 0.6641, 0.6527], ["O", 0.008, 0.5896, 0.6827], ["O", 0.1862, 0.327, 0.6195], ["O", 0.5208, 0.1433, 0.9141], ["O", 0.4994, 0.5352, 0.6198], ["Nb", 0.3759, 0.3785, 0.7721], ["Ho", 0.9265, 0.1884, 0.8646], ["O", 0.7831, 0.3364, 0.6759], ["O", 0.3848, 0.4938, 0.8017], ["Nb", 0.5442, 0.4684, 0.9054], ["O", 0.0723, 0.0734, 0.8645], ["O", 0.0766, 0.264, 0.8266], ["O", 0.4763, 0.4839, 0.9644], ["O", 0.3248, 0.3438, 0.6638], ["O", 0.9515, 0.7346, 0.9095], ["O", 0.3646, 0.346, 0.9171], ["Nb", 0.8194, 0.346, 0.6384], ["O", 0.3313, 0.8711, 0.6658], ["O", 0.1975, 0.9968, 0.9122], ["O", 0.002, 0.4998, 0.9613], ["O", 0.9874, 0.499, 0.6224], ["O", 0.9646, 0.3085, 0.7097], ["Nb", 0.4519, 0.4945, 0.8392], ["O", 0.5588, 0.4525, 0.8688], ["O", 0.181, 0.3805, 0.9587], ["O", 0.1866, 0.8353, 0.6197], ["O", 0.0588, 0.578, 0.9111], ["Ho", 0.1598, 0.1587, 0.9299], ["O", 0.7089, 0.4846, 0.9196], ["O", 0.5298, 0.8104, 0.8194], ["O", 0.3043, 0.1296, 0.9598], ["Ho", 0.2397, 0.6548, 0.8766], ["O", 0.0101, 0.2436, 0.913], ["Nb", 0.3786, 0.5454, 0.9425], ["O", 0.2162, 0.6502, 0.8291], ["O", 0.0535, 0.6937, 0.7728], ["O", 0.8729, 0.6575, 0.9632], ["O", 0.6799, 0.3512, 0.6192], ["O", 0.706, 0.1405, 0.8675], ["Nb", 0.1634, 0.1621, 0.8262], ["O", 0.2951, 0.3948, 0.7398], ["O", 0.2581, 0.206, 0.7889], ["O", 0.2962, 0.6229, 0.6188], ["Nb", 0.3647, 0.8309, 0.8149], ["O", 0.3731, 0.5652, 0.8612], ["O", 0.5295, 0.6258, 0.9153], ["Nb", 0.8993, 0.5795, 0.9316], ["O", 0.2705, 0.5461, 0.6701], ["O", 0.7065, 0.8526, 0.9616], ["Ho", 0.7716, 0.5088, 0.7817], ["O", 0.8463, 0.6943, 0.6199], ["O", 0.4894, 0.135, 0.8596], ["Nb", 0.5189, 0.0063, 0.8821], ["O", 0.5861, 0.8697, 0.8757], ["O", 0.6872, 0.8474, 0.6202], ["O", 0.5557, 0.4269, 0.7652], ["O", 0.813, 0.0016, 0.8364], ["O", 0.6722, 0.3205, 0.9647], ["O", 0.6292, 0.6454, 0.8319], ["Nb", 0.3302, 0.9885, 0.6397], ["O", 0.3748, 0.8717, 0.8565], ["O", 0.8442, 0.351, 0.922], ["O", 0.0644, 0.1781, 0.6758]]}, "structure_after_r2scan": {"lattice_angstrom": [[9.567, 5.524, 0.0], [-9.567, 5.524, 0.0], [0.0, 0.0, 48.206]], "sites_fractional": [["Ga", 0.9985, 0.5007, 0.5821], ["Ga", 0.1663, 0.8334, 0.5806], ["Ga", 0.0032, 0.0048, 0.5822], ["Ga", 0.1671, 0.3332, 0.5802], ["Ga", 0.3295, 0.6637, 0.5819], ["Ga", 0.3317, 0.1651, 0.5821], ["Ga", 0.5027, 0.5046, 0.5819], ["Ga", 0.6653, 0.8347, 0.5828], ["Ga", 0.499, 0.0032, 0.5829], ["Ga", 0.6673, 0.3365, 0.5824], ["Ga", 0.834, 0.6684, 0.5822], ["Ga", 0.8332, 0.1702, 0.5837], ["N", 0.1649, 0.666, 0.5684], ["N", 0.3329, 0.0, 0.568], ["N", 0.1667, 0.1671, 0.5681], ["N", 0.3341, 0.5003, 0.568], ["N", 0.4976, 0.8338, 0.5702], ["N", 0.4995, 0.3347, 0.5698], ["N", 0.6678, 0.6696, 0.5686], ["N", 0.8343, 0.0042, 0.5699], ["N", 0.6666, 0.1683, 0.5694], ["N", 0.8331, 0.5026, 0.5685], ["N", 0.001, 0.837, 0.5689], ["N", 0.0002, 0.3341, 0.569], ["Ga", 0.1663, 0.6663, 0.5281], ["Ga", 0.3336, 0.0001, 0.528], ["Ga", 0.1666, 0.1662, 0.5279], ["Ga", 0.3337, 0.5002, 0.5279], ["Ga", 0.4997, 0.8336, 0.5289], ["Ga", 0.5, 0.3335, 0.5287], ["Ga", 0.667, 0.6672, 0.5283], ["Ga", 0.8336, 0.001, 0.5289], ["Ga", 0.6667, 0.1668, 0.5287], ["Ga", 0.8333, 0.5006, 0.5283], ["Ga", 0.0, 0.8339, 0.5283], ["Ga", 0.9996, 0.3332, 0.5284], ["N", 0.0, 0.5, 0.5149], ["N", 0.1667, 0.8333, 0.5149], ["N", 0.0, 0.0, 0.5149], ["N", 0.1667, 0.3333, 0.5149], ["N", 0.3333, 0.6667, 0.5149], ["N", 0.3333, 0.1667, 0.5149], ["N", 0.5, 0.5, 0.5149], ["N", 0.6667, 0.8333, 0.5149], ["N", 0.5, 0.0, 0.5149], ["N", 0.6667, 0.3333, 0.5149], ["N", 0.8333, 0.6667, 0.5149], ["N", 0.8333, 0.1667, 0.5149], ["Ga", 0.0, 0.5, 0.4743], ["Ga", 0.1667, 0.8333, 0.4743], ["Ga", 0.0, 0.0, 0.4743], ["Ga", 0.1667, 0.3333, 0.4743], ["Ga", 0.3333, 0.6667, 0.4743], ["Ga", 0.3333, 0.1667, 0.4743], ["Ga", 0.5, 0.5, 0.4743], ["Ga", 0.6667, 0.8333, 0.4743], ["Ga", 0.5, 0.0, 0.4743], ["Ga", 0.6667, 0.3333, 0.4743], ["Ga", 0.8333, 0.6667, 0.4743], ["Ga", 0.8333, 0.1667, 0.4743], ["N", 0.1667, 0.6667, 0.461], ["N", 0.3333, 1.0, 0.461], ["N", 0.1667, 0.1667, 0.461], ["N", 0.3333, 0.5, 0.461], ["N", 0.5, 0.8333, 0.461], ["N", 0.5, 0.3333, 0.461], ["N", 0.6667, 0.6667, 0.461], ["N", 0.8333, 1.0, 0.461], ["N", 0.6667, 0.1667, 0.461], ["N", 0.8333, 0.5, 0.461], ["N", 0.0, 0.8333, 0.461], ["N", 1.0, 0.3333, 0.461], ["Ga", 0.1667, 0.6667, 0.4204], ["Ga", 0.3333, 1.0, 0.4204], ["Ga", 0.1667, 0.1667, 0.4204], ["Ga", 0.3333, 0.5, 0.4204], ["Ga", 0.5, 0.8333, 0.4204], ["Ga", 0.5, 0.3333, 0.4204], ["Ga", 0.6667, 0.6667, 0.4204], ["Ga", 0.8333, 1.0, 0.4204], ["Ga", 0.6667, 0.1667, 0.4204], ["Ga", 0.8333, 0.5, 0.4204], ["Ga", 0.0, 0.8333, 0.4204], ["Ga", 1.0, 0.3333, 0.4204], ["N", 0.0, 0.5, 0.4071], ["N", 0.1667, 0.8333, 0.4071], ["N", 0.0, 0.0, 0.4071], ["N", 0.1667, 0.3333, 0.4071], ["N", 0.3333, 0.6667, 0.4071], ["N", 0.3333, 0.1667, 0.4071], ["N", 0.5, 0.5, 0.4071], ["N", 0.6667, 0.8333, 0.4071], ["N", 0.5, 0.0, 0.4071], ["N", 0.6667, 0.3333, 0.4071], ["N", 0.8333, 0.6667, 0.4071], ["N", 0.8333, 0.1667, 0.4071], ["Ga", 0.0, 0.5, 0.3665], ["Ga", 0.1667, 0.8333, 0.3665], ["Ga", 0.0, 0.0, 0.3665], ["Ga", 0.1667, 0.3333, 0.3665], ["Ga", 0.3333, 0.6667, 0.3665], ["Ga", 0.3333, 0.1667, 0.3665], ["Ga", 0.5, 0.5, 0.3665], ["Ga", 0.6667, 0.8333, 0.3665], ["Ga", 0.5, 0.0, 0.3665], ["Ga", 0.6667, 0.3333, 0.3665], ["Ga", 0.8333, 0.6667, 0.3665], ["Ga", 0.8333, 0.1667, 0.3665], ["N", 0.1667, 0.6667, 0.3533], ["N", 0.3333, 1.0, 0.3533], ["N", 0.1667, 0.1667, 0.3533], ["N", 0.3333, 0.5, 0.3533], ["N", 0.5, 0.8333, 0.3533], ["N", 0.5, 0.3333, 0.3533], ["N", 0.6667, 0.6667, 0.3533], ["N", 0.8333, 1.0, 0.3533], ["N", 0.6667, 0.1667, 0.3533], ["N", 0.8333, 0.5, 0.3533], ["N", 0.0, 0.8333, 0.3533], ["N", 1.0, 0.3333, 0.3533], ["H", 0.3333, 1.0, 0.3321], ["H", 0.1667, 0.1667, 0.3321], ["H", 0.3333, 0.5, 0.3321], ["H", 0.5, 0.8333, 0.3321], ["H", 0.6667, 0.6667, 0.3321], ["H", 0.6667, 0.1667, 0.3321], ["H", 0.8333, 0.5, 0.3321], ["H", 0.0, 0.8333, 0.3321], ["H", 1.0, 0.3333, 0.3321], ["Ga", 0.9972, 0.4967, 0.9996], ["Ga", 0.1675, 0.8319, 1.0], ["Ga", 0.9995, 0.0054, 0.0], ["Ga", 0.1665, 0.3357, 0.9989], ["Ga", 0.3344, 0.6675, 0.0006], ["Ga", 0.3313, 0.1616, 0.9982], ["Ga", 0.4981, 0.4964, 0.0014], ["Ga", 0.6687, 0.8324, 0.9997], ["Ga", 0.5002, 0.0012, 1.0], ["Ga", 0.6659, 0.3304, 0.0006], ["Ga", 0.8359, 0.6635, 0.9986], ["Ga", 0.8299, 0.1638, 0.001], ["N", 0.165, 0.6635, 0.0129], ["N", 0.3328, 0.9981, 0.0136], ["N", 0.1694, 0.1706, 0.0125], ["N", 0.3318, 0.4997, 0.0139], ["N", 0.5022, 0.8341, 0.0126], ["N", 0.4975, 0.3285, 0.0128], ["N", 0.669, 0.6648, 0.0122], ["N", 0.8314, 0.9985, 0.0142], ["N", 0.6655, 0.1649, 0.0143], ["N", 0.8329, 0.4979, 0.0135], ["N", 0.0001, 0.8353, 0.0117], ["N", 0.9991, 0.3312, 0.0128], ["Ga", 0.1663, 0.6661, 0.0536], ["Ga", 0.3335, 0.0003, 0.0537], ["Ga", 0.1677, 0.1679, 0.0532], ["Ga", 0.3324, 0.4995, 0.054], ["Ga", 0.5007, 0.834, 0.0535], ["Ga", 0.4992, 0.3317, 0.0535], ["Ga", 0.6676, 0.6668, 0.0533], ["Ga", 0.8331, 0.9999, 0.0541], ["Ga", 0.6664, 0.1663, 0.0542], ["Ga", 0.8333, 0.4997, 0.0537], ["Ga", 0.9999, 0.8337, 0.0531], ["Ga", 0.0003, 0.3331, 0.0535], ["N", 0.0, 0.5, 0.0672], ["N", 0.1667, 0.8333, 0.0672], ["N", 0.0, 0.0, 0.0672], ["N", 0.1667, 0.3333, 0.0672], ["N", 0.3333, 0.6667, 0.0672], ["N", 0.3333, 0.1667, 0.0672], ["N", 0.5, 0.5, 0.0672], ["N", 0.6667, 0.8333, 0.0672], ["N", 0.5, 0.0, 0.0672], ["N", 0.6667, 0.3333, 0.0672], ["N", 0.8333, 0.6667, 0.0672], ["N", 0.8333, 0.1667, 0.0672], ["Ga", 0.0, 0.5, 0.1078], ["Ga", 0.1667, 0.8333, 0.1078], ["Ga", 0.0, 0.0, 0.1078], ["Ga", 0.1667, 0.3333, 0.1078], ["Ga", 0.3333, 0.6667, 0.1078], ["Ga", 0.3333, 0.1667, 0.1078], ["Ga", 0.5, 0.5, 0.1078], ["Ga", 0.6667, 0.8333, 0.1078], ["Ga", 0.5, 0.0, 0.1078], ["Ga", 0.6667, 0.3333, 0.1078], ["Ga", 0.8333, 0.6667, 0.1078], ["Ga", 0.8333, 0.1667, 0.1078], ["N", 0.1667, 0.6667, 0.121], ["N", 0.3333, 1.0, 0.121], ["N", 0.1667, 0.1667, 0.121], ["N", 0.3333, 0.5, 0.121], ["N", 0.5, 0.8333, 0.121], ["N", 0.5, 0.3333, 0.121], ["N", 0.6667, 0.6667, 0.121], ["N", 0.8333, 1.0, 0.121], ["N", 0.6667, 0.1667, 0.121], ["N", 0.8333, 0.5, 0.121], ["N", 0.0, 0.8333, 0.121], ["N", 1.0, 0.3333, 0.121], ["Ga", 0.1667, 0.6667, 0.1616], ["Ga", 0.3333, 1.0, 0.1616], ["Ga", 0.1667, 0.1667, 0.1616], ["Ga", 0.3333, 0.5, 0.1616], ["Ga", 0.5, 0.8333, 0.1616], ["Ga", 0.5, 0.3333, 0.1616], ["Ga", 0.6667, 0.6667, 0.1616], ["Ga", 0.8333, 1.0, 0.1616], ["Ga", 0.6667, 0.1667, 0.1616], ["Ga", 0.8333, 0.5, 0.1616], ["Ga", 0.0, 0.8333, 0.1616], ["Ga", 1.0, 0.3333, 0.1616], ["N", 0.0, 0.5, 0.1749], ["N", 0.1667, 0.8333, 0.1749], ["N", 0.0, 0.0, 0.1749], ["N", 0.1667, 0.3333, 0.1749], ["N", 0.3333, 0.6667, 0.1749], ["N", 0.3333, 0.1667, 0.1749], ["N", 0.5, 0.5, 0.1749], ["N", 0.6667, 0.8333, 0.1749], ["N", 0.5, 0.0, 0.1749], ["N", 0.6667, 0.3333, 0.1749], ["N", 0.8333, 0.6667, 0.1749], ["N", 0.8333, 0.1667, 0.1749], ["Ga", 0.0, 0.5, 0.2155], ["Ga", 0.1667, 0.8333, 0.2155], ["Ga", 0.0, 0.0, 0.2155], ["Ga", 0.1667, 0.3333, 0.2155], ["Ga", 0.3333, 0.6667, 0.2155], ["Ga", 0.3333, 0.1667, 0.2155], ["Ga", 0.5, 0.5, 0.2155], ["Ga", 0.6667, 0.8333, 0.2155], ["Ga", 0.5, 0.0, 0.2155], ["Ga", 0.6667, 0.3333, 0.2155], ["Ga", 0.8333, 0.6667, 0.2155], ["Ga", 0.8333, 0.1667, 0.2155], ["N", 0.1667, 0.6667, 0.2288], ["N", 0.3333, 1.0, 0.2288], ["N", 0.1667, 0.1667, 0.2288], ["N", 0.3333, 0.5, 0.2288], ["N", 0.5, 0.8333, 0.2288], ["N", 0.5, 0.3333, 0.2288], ["N", 0.6667, 0.6667, 0.2288], ["N", 0.8333, 1.0, 0.2288], ["N", 0.6667, 0.1667, 0.2288], ["N", 0.8333, 0.5, 0.2288], ["N", 0.0, 0.8333, 0.2288], ["N", 1.0, 0.3333, 0.2288], ["H", 0.3333, 1.0, 0.2499], ["H", 0.1667, 0.1667, 0.2499], ["H", 0.3333, 0.5, 0.2499], ["H", 0.5, 0.8333, 0.2499], ["H", 0.6667, 0.6667, 0.2499], ["H", 0.6667, 0.1667, 0.2499], ["H", 0.8333, 0.5, 0.2499], ["H", 0.0, 0.8333, 0.2499], ["H", 1.0, 0.3333, 0.2499], ["O", 0.7756, 0.6572, 0.7909], ["O", 0.2705, 0.2301, 0.8377], ["Nb", 0.8337, 0.8407, 0.6371], ["O", 0.9462, 0.7511, 0.8471], ["Nb", 0.8591, 0.367, 0.7066], ["O", 0.7831, 0.3966, 0.7381], ["O", 0.701, 0.0374, 0.9173], ["O", 0.8817, 0.5124, 0.8155], ["O", 0.2129, 0.4845, 0.9127], ["O", 0.7822, 0.2337, 0.824], ["O", 0.9904, 0.0511, 0.9635], ["Nb", 0.0882, 0.5697, 0.7595], ["O", 0.1572, 0.8228, 0.8057], ["O", 0.3436, 0.8514, 0.9115], ["Nb", 0.5665, 0.1459, 0.8292], ["O", 0.7318, 0.7607, 0.8748], ["O", 0.0728, 0.5136, 0.7216], ["O", 0.8345, 0.2035, 0.6218], ["O", 0.3001, 0.1322, 0.6192], ["Nb", 0.9492, 0.7431, 0.8068], ["O", 0.4989, 0.0204, 0.9618], ["O", 0.5785, 0.2976, 0.8115], ["Nb", 0.9627, 0.405, 0.8217], ["O", 0.4773, 0.0154, 0.6206], ["O", 0.8211, 0.8175, 0.6724], ["O", 0.0056, 0.0123, 0.6221], ["Nb", 0.1683, 0.1552, 0.6493], ["O", 0.2615, 0.6936, 0.7746], ["O", 0.917, 0.9521, 0.9125], ["Nb", 0.0293, 0.3888, 0.9305], ["O", 0.2156, 0.0358, 0.6669], ["Ho", 0.1429, 0.3588, 0.7008], ["Nb", 0.9144, 0.8344, 0.879], ["Nb", 0.3309, 0.4776, 0.639], ["O", 0.4589, 0.9847, 0.8089], ["O", 0.1911, 0.8299, 0.9622], ["Nb", 0.3103, 0.9657, 0.9376], ["O", 0.0189, 0.412, 0.7821], ["Nb", 0.8193, 0.9975, 0.9391], ["O", 0.9936, 0.3821, 0.8603], ["Nb", 0.5978, 0.7783, 0.8436], ["O", 0.8051, 0.1498, 0.9628], ["Nb", 0.6568, 0.1734, 0.9377], ["O", 0.3538, 0.6614, 0.9623], ["O", 0.9834, 0.9259, 0.8049], ["Ho", 0.1522, 0.6373, 0.6505], ["O", 0.9603, 0.4757, 0.6717], ["O", 0.186, 0.3227, 0.6191], ["O", 0.5037, 0.1175, 0.9131], ["O", 0.4953, 0.5275, 0.6201], ["Nb", 0.3241, 0.3313, 0.7685], ["Ho", 0.8588, 0.1379, 0.8599], ["O", 0.7264, 0.2707, 0.6761], ["O", 0.3483, 0.446, 0.7991], ["Nb", 0.5208, 0.4459, 0.9026], ["O", 0.9999, 0.0209, 0.8586], ["O", 0.0113, 0.2167, 0.822], ["O", 0.4703, 0.4837, 0.9639], ["O", 0.3196, 0.3331, 0.6635], ["O", 0.9246, 0.706, 0.9058], ["O", 0.3522, 0.3299, 0.9191], ["Nb", 0.821, 0.3415, 0.6412], ["O", 0.3025, 0.8443, 0.6667], ["O", 0.1968, 0.9922, 0.9134], ["O", 0.9878, 0.4796, 0.9612], ["O", 0.9862, 0.4959, 0.62], ["O", 0.919, 0.2472, 0.7126], ["Nb", 0.4017, 0.4364, 0.8374], ["O", 0.5044, 0.3916, 0.8668], ["O", 0.172, 0.3638, 0.9593], ["O", 0.1757, 0.8224, 0.6195], ["O", 0.035, 0.551, 0.9099], ["Ho", 0.1511, 0.1437, 0.9307], ["O", 0.6866, 0.4632, 0.9164], ["O", 0.4558, 0.749, 0.8188], ["O", 0.2994, 0.1211, 0.9607], ["Ho", 0.1848, 0.5904, 0.8735], ["O", 0.9887, 0.2118, 0.9174], ["Nb", 0.3613, 0.5278, 0.9414], ["O", 0.1546, 0.5881, 0.8271], ["O", 0.9796, 0.645, 0.7683], ["O", 0.8578, 0.6378, 0.9612], ["O", 0.6891, 0.3567, 0.6206], ["O", 0.6409, 0.0905, 0.8645], ["Nb", 0.0957, 0.112, 0.8215], ["O", 0.2505, 0.3684, 0.7374], ["O", 0.1952, 0.1607, 0.7847], ["O", 0.2937, 0.6163, 0.6193], ["Nb", 0.2957, 0.7787, 0.8132], ["O", 0.3203, 0.5056, 0.859], ["O", 0.5022, 0.6016, 0.9121], ["Nb", 0.8759, 0.553, 0.9295], ["O", 0.2552, 0.5309, 0.6699], ["O", 0.7001, 0.8496, 0.9615], ["Ho", 0.7108, 0.4482, 0.778], ["O", 0.8443, 0.6938, 0.62], ["O", 0.4228, 0.0847, 0.857], ["Nb", 0.4524, 0.9554, 0.8794], ["O", 0.5172, 0.8217, 0.8742], ["O", 0.6809, 0.8438, 0.6207], ["O", 0.4981, 0.3626, 0.7609], ["O", 0.7423, 0.9443, 0.8338], ["O", 0.6634, 0.3069, 0.963], ["O", 0.5789, 0.5989, 0.8328], ["Nb", 0.3157, 0.9696, 0.641], ["O", 0.2991, 0.8133, 0.8555], ["O", 0.8273, 0.3323, 0.9209], ["O", 0.0495, 0.1728, 0.6723]]}, "definitions": "The barrier for holes is the channel's valence edge less the insulator's, and that for electrons is the insulator's conduction edge less the channel's. By our own rule, the glass's valence edge passes over one filled level for every 20 anions, which in oxides usually puts it 0.2 to 0.7 eV under the highest, and with nitrogen can put it further. Its conduction edge passes over up to as many empty levels that are spread over fewer than ten atoms.", "run_times": ["r²SCAN and HSE06 on the channel's crystal in our DFT code (4 atoms): 11 s on 16 vCPUs (Intel Xeon).", "melt, quench and vibrations of the glass with PET-MAD, 6 runs (99 atoms): 928 to 1,948 s each on 4 vCPUs (AMD EPYC, Intel Xeon).", "r²SCAN relaxation of the glass in our DFT code, 6 runs (99 atoms): 305 to 1,123 s each on 16 vCPUs (Intel Xeon).", "levels of the glass in our DFT code, once with HSE06 and twice with dielectric-dependent PBE0, 6 runs (99 atoms): 369 to 822 s each on 16 vCPUs (Intel Xeon).", "melt and quench of the insulator on the channel with PET-MAD, 10 runs (276 atoms): 977 to 2,527 s each on 16 vCPUs (AMD EPYC).", "r²SCAN relaxation of the stack in our DFT code, 10 runs (366 atoms): 427 to 1,225 s each on 16 vCPUs (AMD EPYC, Intel Xeon)."]}